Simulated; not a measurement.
{"formula": "Sn6PTe3Se2", "space_group": "C2/m", "property": "plasma frequency and Fermi velocity", "method": {"name": "r²SCAN+rVV10", "program": "The DFT code and BoltzTraP2 26.3.1", "known_error": "In our tests on 28 metals, its plasma frequencies missed the measured ones by 13% in the median and were mostly too high, most of all in the magnets Fe and FeSn, at 1.7 and 2.6 times the measured."}, "notes": ["BoltzTraP2 interpolated the bands from 4069 irreducible k-points. The sums over the Fermi surface are at 300 K, without spin–orbit coupling. The plasma frequency is Drude's, unscreened. All electrons are taken to have one mean free path λ, which isn't calculated. Correlations that make electrons heavier are left out."], "structure": {"cell": {"a": 7.424, "b": 12.871, "c": 7.442, "beta": 109.32}, "sites": [["Sn", "4i", 0.24, 0, 0.7681], ["Sn", "8j", 0.2335, 0.1582, 0.2242], ["P", "2a", 0, 0, 0], ["Te", "2d", 0, 0.5, 0.5], ["Te", "4h", 0, 0.1683, 0.5], ["Se", "4g", 0, 0.3319, 0]], "relaxed_in": "r²SCAN+rVV10", "starting_structure": "a calculated one from the Alexandria database"}, "values": {"plasma_frequency_eV": 3.9, "rms_fermi_velocity_1e5_m_per_s": 7.72, "resistivity_times_mean_free_path_1e-16_ohm_m2": 26.4, "lowest_plasma_frequency_eV": 3.7, "highest_plasma_frequency_eV": 4.17, "resistivity_times_mean_free_path_along_best_axis_1e-16_ohm_m2": 23.4, "resistivity_times_mean_free_path_along_worst_axis_1e-16_ohm_m2": 29.1}, "ground_state": {"method": "r²SCAN+rVV10", "program": "dft", "energy_above_hull_meV_per_atom": 46, "magnetic_order": "none"}, "notes_on_the_results": {"notes": ["The plasma frequency is 4.17 eV at 8° from [10−1], 3.81 at 8° from [101] and 3.70 along b, with a root mean square of 3.90. On their own k-mesh, these sums have 0.27 states per eV and atom at the Fermi level.", "The resistivity times λ is 23.4 × 10⁻¹⁶ Ω m² at 8° from [10−1], 27.4 at 8° from [101] and 29.1 along b, with a harmonic mean of 26.4."]}, "run_times": {"this_property": ["r²SCAN+rVV10 single point with band energies, 11 runs (12 atoms, 135 k-points): from 15 s (bands at 77 k-points) to 88 s (bands at 1,356 k-points) on 16 vCPUs, summing to 8.1 min.", "BoltzTraP2, band interpolation and Boltzmann transport, 4 runs (12 atoms, 4 bands): from 4 s (77 irreducible k-points) to 10 s (1,241 irreducible k-points) on 4 vCPUs (AMD EPYC), summing to 24 s.", "BoltzTraP2, band interpolation and Boltzmann transport (12 atoms, 4 bands, 4,069 irreducible k-points): 56 s on 32 vCPUs (AMD EPYC).", "Together these used 2.7 vCPU-hours."]}}